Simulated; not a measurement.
{"formula": "Cs2AgF4", "space_group": "Cmce", "property": "the paramagnet's gap, local moments and mass enhancement, from its d electrons' repulsion", "method": {"name": "DFT+DMFT, starting from the crystal as relaxed in r²SCAN", "program": "w2dynamics 1.1.5; Quantum ESPRESSO 7.5; TRIQS 4.0.2", "settings": {"double_counting": "following", "bands": "pbesol", "kelvin": 600, "anion_u": true}, "run_in": "PBEsol+DMFT at 600 K", "by_quantity": ["band gap: PBEsol+DMFT at 600 K, paramagnetic"], "in_general": "Dynamical mean-field theory solves open d shells' density–density repulsion by quantum Monte Carlo, without magnetic order, spin–orbit coupling or correlations between atoms. It starts from DFT, with a fixed U lowering anions' p levels. U is from linear response (±0.5 eV), and J 70% of the atom's. Gaps are mostly within 1 eV of measurement (Fe₂O₃'s is nearly doubled), γ within about threefold. Some Mott insulators stay metallic. This calculation starts from PBEsol's bands. In our tests, whose pseudopotentials kept their model core charges, its gaps on r²SCAN's and PBEsol's bands differed by up to about 0.8 eV, either way. On r²SCAN's bands with those pseudopotentials, over a third of the high-spin oxides of Mn, Fe and Co didn't settle, and so got no values. On PBEsol's, the fluoride MnF₂'s gap is 2 to 4 eV too narrow. Quantum ESPRESSO gives the bands and U. TRIQS gives the orbitals and lattice sums, and w2dynamics the Monte Carlo, which TRIQS repeats. Our own scripts run the loop, fit the self-energy, and derive gaps, masses and γ.", "caveats": ["A broad band may give none, though it holds many states. The gap is found from a self-energy that is continued from imaginary frequencies, so gaps that differ by under about 0.4 eV may differ only by noise.", "Hund's coupling, the double counting and the use of a U on anions were chosen here to suit measured gaps, masses and heat capacities, perhaps including this crystal's.", "An early structure has it in I4/mmm. This is the accepted orthorhombic one, with long and short Ag–F bonds in each layer."]}, "notes": ["DFT+DMFT of the paramagnet at 600 K, by w2dynamics and TRIQS on Quantum ESPRESSO's PBEsol bands without spin. The p levels are lowered by a fixed U, from linear response in other compounds: 12 eV on F. The d shells have U from linear response and J at 70% of the free atom's: 8.6 and 0.74 eV for Ag."], "caution": "Some of these results are doubtful; see the notes after them.", "values": {"paramagnet's_state_by_DMFT_(insulator_semimetal_bad_metal_damped_metal_or_Fermi_liquid)": "insulator", "paramagnet's_gap_by_DMFT_in_eV": 4.2, "magnetic_ions'_share_of_the_states_at_the_poorer_edge_of_the_gap_by_DMFT_taken_as_0_if_there_is_no_gap_or_a_wide_band_sets_it_in_%": 55, "mass_enhancement_by_DMFT": null, "electronic_heat_capacity_coefficient_γ_by_DMFT_per_formula_unit_in_mJ/(mol_K²)": null, "paramagnet's_largest_lasting_local_moment_along_one_axis_by_DMFT_in_μB": 0.9, "largest_instantaneous_local_moment_along_one_axis_by_DMFT_in_μB": 0.95}, "structure": {"cell": {"a": 14.309, "b": 6.45, "c": 6.45}, "sites": [["Cs", "8d", 0.3571, 0, 0], ["Ag", "4a", 0, 0, 0], ["F", "8d", 0.1491, 0, 0], ["F", "8f", 0, 0.2307, 0.2307]], "relaxed_in": "r²SCAN", "starting_structure": "a calculated one from the Materials Project"}, "notes_on_the_results": {"notes": ["The paramagnet is an insulator, with a gap of 4.2 eV, where the bands have none. In their nearest 0.5 eV, the main bodies of states are 55% Ag d on the filled side and 89% Ag d on the empty one.", "Ag's d shell holds 9.10 electrons with its share of the bonds (9.24 in the bands), and that number fluctuates by ±0.32. Electrons in each orbital, lowest level first (x and y lie about along the site's four shortest bonds): t₂g (dxy) 2.00; t₂g (dxz) 2.00; t₂g (dyz) 2.00; eg (dz²) 1.99; eg (dx²−y²) 1.11.", "Ag's moment is 0.95 μB at any instant, as a root mean square along one axis, and 0.89 μB of that lasts rather than being screened. Its d states peak at about −8.7, −3.7, −2.9 and +2.3 eV from the middle of the gap. Peaks that lie over 1 eV away are rough, and may merge. A broad band may give none, though it holds many states. The gap is found from a self-energy that is continued from imaginary frequencies, so gaps that differ by under about 0.4 eV may differ only by noise. A fluoride's gap can be far too narrow here: on PBEsol's bands with the anions' U, MnF₂'s is about 6 eV, where experiments give 8 to 10 (as quoted by Acharya et al., arXiv:2204.11081)."], "on_the_method": {"caveats": ["A fluoride's gap can be far too narrow here: on PBEsol's bands with the anions' U, MnF₂'s is about 6 eV, where experiments give 8 to 10 (as quoted by Acharya et al., arXiv:2204.11081)."]}}, "run_times": {"this_calculation": ["Quantum ESPRESSO, DFPT@PBEsol linear-response Hubbard U with its ground state (14 atoms, 1 perturbed atom, coarse k-mesh, q-mesh spanning at least 12 Å): 11 min on 16 vCPUs (Intel Xeon)."]}}